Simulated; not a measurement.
{"formula": "YMg2Au4In", "space_group": "R-3m", "property": "orbital make-up of the electronic states", "method": {"name": "r²SCAN, with Löwdin's projections of the states", "program": "our DFT code", "known_error": "In our tests on 61 crystals, our DFT code and VASP agreed within 0.05 eV on a centre and 1 point on a share nine times in ten, but another choice of orbitals often changes a share by 10 to 60% of itself, and typically moves a centre by 0.1 eV, or by 0.3 for an early metal's d and 0.7 for a metal's p."}, "notes": ["Our DFT code projects the states on free atoms' orbitals, made orthogonal by Löwdin's method, and our own script averages over energy, so counts and shares are approximate.", "A shell's centre is the mean energy of the middle 80% of its filled states, over all its element's atoms, and its marks are the means around their 10% and 90% points. Its count includes its share of the bonds, so a formally empty shell has one too.", "Energies are from the Fermi level, and states are counted down to −12 eV, or −17 for Y 4d, In 5s and In 5p. A shell may have gaps between its marks, so its centre is a mean and needn't be a level. Weight in a distant band can pull a mark far out, and the centre too.", "Densities of states are of both spins, and are converged to about 5%, except beside narrow peaks and in dips. Those at the Fermi level are averaged over about 0.1 eV, so beside a steep edge they take in its tail.", "The rest of the states lies in shells that aren't named, such as most elements' outer s, or in no orbital, as between the atoms. Most metals' empty p shells aren't projected on, so their neighbours' counts and shares take in part of that weight.", "The d shell of Y is wide enough to take in part of the neighbours' states, so its weight in the filled states and at the Fermi level can be too high.", "These states are calculated without spin–orbit coupling, which would split Au 5d and In 5p."], "values": {"filled_shells": {"Y 4d": {"electrons_per_atom": 2.3, "centre_eV": -2.61, "lower_mark_eV": -5.9, "upper_mark_eV": -0.3}, "Au 5d": {"electrons_per_atom": 9.7, "centre_eV": -4.97, "lower_mark_eV": -5.9, "upper_mark_eV": -3.9}, "In 5s": {"electrons_per_atom": 1.5, "centre_eV": -5.68, "lower_mark_eV": -8.9, "upper_mark_eV": -1.1}, "In 5p": {"electrons_per_atom": 2.8, "centre_eV": -3.63, "lower_mark_eV": -7.0, "upper_mark_eV": -0.5}}, "states_at_the_fermi_level_per_eV_per_atom": 0.35, "mean_states_per_eV_per_atom_in_ranges_from_the_fermi_level": {"−1.5 to 0 eV": 0.35, "−0.3 to 0 eV": 0.37, "0 to 0.3 eV": 0.36, "0 to 1.5 eV": 0.34}, "shares_at_the_fermi_level_percent": {"Y 4d": 32, "In 5p": 18, "Au 5d": 9, "In 5s": 3, "the rest": 38}, "states_at_the_fermi_level_per_eV_per_atom_of_its_element": {"Y 4d": 0.9, "Au 5d": 0.064, "In 5s": 0.09, "In 5p": 0.5}}, "structure": {"cell": {"a": 4.625, "c": 25.974}, "sites": [["Y", "3a", 0, 0, 0], ["Mg", "6c", 0, 0, 0.2442], ["Au", "6c", 0, 0, 0.1192], ["Au", "6c", 0, 0, 0.3885], ["In", "3b", 0, 0, 0.5]], "relaxed_in": "r²SCAN", "starting_structure": "a calculated one from the Alexandria database"}, "ground_state": {"method": "r²SCAN", "program": "our DFT code", "energy_above_hull_meV_per_atom": 85, "magnetic_order": "none"}, "notes_on_the_results": {"notes": ["Within 1.5 eV of the Fermi level the density of states, per eV and atom and averaged over about 0.1 eV, is highest (0.44) at +0.75 eV. Within 1.5 eV of the Fermi level it is lowest (0.26) at +1.20 eV."]}, "run_times": {"this_property": ["Our DFT code, r²SCAN single point with density of states (8 atoms, 9×9×9 k-mesh, 17×17×17 k-mesh for the density of states): 20 s on 16 vCPUs (AMD EPYC)."]}}